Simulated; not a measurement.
{"formula": "Sc4ZrAl", "space_group": "Cmmm", "property": "a calculation that gave no result", "of": {"calculation": "magnetocrystalline anisotropy", "settings": {"functional": "r2SCAN", "self-consistent": false}}, "method": {"name": "magnetocrystalline anisotropy, for the crystal as relaxed in r²SCAN", "program": "dft"}, "caution": "The crystal's structure or ground state is in some doubt; see the notes after the results.", "structure": {"cell": {"a": 4.432, "b": 13.926, "c": 4.378}, "sites": [["Sc", "4i", 0, 0.3386, 0], ["Sc", "4j", 0, 0.1549, 0.5], ["Zr", "2a", 0, 0, 0], ["Al", "2c", 0.5, 0, 0.5]], "relaxed_in": "r²SCAN", "starting_structure": "a calculated one from the Alexandria database"}, "ground_state": {"method": "r²SCAN", "program": "dft", "energy_above_hull_meV_per_atom": 67, "magnetic_order": "antiferromagnetic"}, "notes_on_the_results": {"notes": ["The anisotropy is not settled, since the spins' response to spin–orbit coupling could not be solved.", "The remaining notes are on the crystal's structure and ground state.", "Only some starts reach its moments, and DFT often gives such a metal moments that the real one lacks, so this one's may not be real."]}, "run_times": {"this_calculation": ["r²SCAN single point with force-theorem magnetic anisotropy, stopped by an error (12 atoms, 135 k-points, spin-polarised): 53 s on 16 vCPUs (Intel Xeon)."]}}